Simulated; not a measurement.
{"formula": "LaRuGa3", "space_group": "Pm-3m", "property": "Bader charges", "method": {"name": "r²SCAN, with Bader's analysis of the density", "program": "our DFT code", "known_error": "In our tests on over 100 crystals, our DFT code's and VASP's mean charges of an element differed by 0.01 e in the median, and by about 0.3 e at most, in perchlorates, where our DFT code's match a calculation with all the electrons."}, "notes": ["A Bader charge is not an oxidation state: in a salt it's usually smaller, and in an alloy it also counts how the atoms share the space.", "Our own script averages the atoms' charges, and gives any maximum of the density on a bond between two like atoms of a non-metal or metalloid to those atoms.", "Electrons between the atoms, as in an electride, count as an atom's unless the density has a maximum there."], "caution": "The crystal's structure or ground state is in some doubt; see the notes after the results.", "values": {"mean_charges_e": {"La": 1.31, "Ru": -1.11, "Ga": -0.07}, "mean_basin_volumes_Å3": {"La": 25.5, "Ru": 20.7, "Ga": 19.9}}, "structure": {"cell": {"a": 4.731}, "sites": [["La", "1a", 0, 0, 0], ["Ru", "1b", 0.5, 0.5, 0.5], ["Ga", "3c", 0, 0.5, 0.5]], "relaxed_in": "r²SCAN", "starting_structure": "a calculated one from the Alexandria database"}, "ground_state": {"method": "r²SCAN", "program": "our DFT code", "energy_above_hull_meV_per_atom": 99, "magnetic_order": "none"}, "notes_on_the_results": {"notes": ["The remaining notes are on the crystal's structure and ground state.", "Another structure of this formula, one built by analogy with a form of GdRuGa₃, in space group Pm-3m too but with its atoms arranged differently, lies 32 meV per atom below the crystal."]}, "run_times": {"this_property": ["Our DFT code, r²SCAN single point with Bader charges (5 atoms, 864 k-points): 14 s on 4 vCPUs (Intel Xeon)."]}}